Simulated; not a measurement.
{"formula": "CsRe3S4Br2", "space_group": "P2_1/c", "property": "orbital make-up of the electronic states", "method": {"name": "r²SCAN+rVV10, with Löwdin's projections of the states", "program": "our DFT code", "known_error": "In our tests on 61 crystals, our DFT code and VASP agreed within 0.05 eV on a centre and 1 point on a share nine times in ten, but another choice of orbitals often changes a share by 10 to 60% of itself, and typically moves a centre by 0.1 eV, or by 0.3 for an early metal's d and 0.7 for a metal's p."}, "notes": ["Our DFT code projects the states on free atoms' orbitals, made orthogonal by Löwdin's method, and our own script averages over energy, so counts and shares are approximate.", "A shell's centre is the mean energy of the middle 80% of its filled states, over all its element's atoms, and its marks are the means around their 10% and 90% points. Its count includes its share of the bonds, so a formally empty shell has one too.", "Energies are from the valence-band top, and states are counted down to −12 eV, or −17 for Cs 5p, S 3p and Br 4p. A shell may have gaps between its marks, so its centre is a mean and needn't be a level. Weight in a distant band can pull a mark far out, and the centre too.", "The shares of the highest filled and the lowest empty state are means over any states that are degenerate with them. Those within 0.3 eV can differ, since a flatter band nearby can outweigh that state.", "The rest of the states lies in shells that aren't named, such as most elements' outer s, or in no orbital, as between the atoms. Most metals' empty p shells aren't projected on, so their neighbours' counts and shares take in part of that weight.", "The empty d shell of Cs isn't projected on, so the other atoms' shares take in part of that weight.", "These states are calculated without spin–orbit coupling, which would split Br 4p, Cs 5p and Re 5d.", "The remaining notes are on the crystal's structure and ground state.", "The gap in r²SCAN+rVV10 is typically 20 to 30% too narrow, by our tests."], "values": {"filled_shells": {"Cs 5p": {"electrons_per_atom": 6.0, "centre_eV": -7.39, "lower_mark_eV": -7.5, "upper_mark_eV": -7.0}, "Re 5d": {"electrons_per_atom": 5.5, "centre_eV": -2.99, "lower_mark_eV": null, "upper_mark_eV": -0.4}, "S 3p": {"electrons_per_atom": 4.4, "centre_eV": -3.05, "lower_mark_eV": null, "upper_mark_eV": -0.5}, "Br 4p": {"electrons_per_atom": 5.5, "centre_eV": -1.9, "lower_mark_eV": -3.6, "upper_mark_eV": -0.4}}, "shares_within_0.3_eV_of_the_valence_band_top_percent": {"Re 5d": 48, "S 3p": 30, "Br 4p": 18, "the rest": 4}, "shares_within_0.3_eV_of_the_conduction_band_bottom_percent": {"Re 5d": 71, "S 3p": 16, "Br 4p": 5, "the rest": 9}, "shares_of_the_highest_filled_state_percent": {"Re 5d": 53, "S 3p": 34, "Br 4p": 8, "the rest": 4}, "shares_of_the_lowest_empty_state_percent": {"Re 5d": 67, "S 3p": 20, "Br 4p": 3, "the rest": 10}}, "structure": {"cell": {"a": 6.374, "b": 18.376, "c": 9.81, "beta": 114.3}, "sites": [["Cs", "4e", 0.0524, 0.1913, 0.0632], ["Re", "4e", 0.1411, 0.5818, 0.1058], ["Re", "4e", 0.1761, 0.0586, 0.6578], ["Re", "4e", 0.2175, 0.0061, 0.4253], ["S", "4e", 0.0911, 0.5264, 0.3145], ["S", "4e", 0.1717, 0.6225, 0.8811], ["S", "4e", 0.2362, 0.1342, 0.4761], ["S", "4e", 0.499, 0.017, 0.3104], ["Br", "4e", 0.3253, 0.6992, 0.2431], ["Br", "4e", 0.4145, 0.141, 0.874]], "relaxed_in": "r²SCAN+rVV10", "starting_structure": "a measured one from the Crystallography Open Database"}, "ground_state": {"method": "r²SCAN+rVV10", "program": "our DFT code", "energy_above_hull_meV_per_atom": 0, "magnetic_order": "none"}, "notes_on_the_results": {"notes": ["Part of Re 5d lies far down, among the s bands, which pull its lower mark down to −5.8 eV, so that isn't given as a value.", "Part of S 3p lies far down, among the s bands, which pull its lower mark down to −5.7 eV, so that isn't given as a value.", "The highest energy at which Cs 5p holds most of the states is −7.26 eV, and the next band begins 0.45 eV above that."]}, "run_times": {"this_property": ["Our DFT code, r²SCAN+rVV10 single point with density of states (40 atoms, 36 k-points, 189-point k-mesh for the density of states): 3.0 min on 16 vCPUs (AMD EPYC)."]}}